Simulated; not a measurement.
{"formula": "Si3N4", "space_group": "P31c", "property": "point defect", "of": {"defect": "interstitial As"}, "method": {"name": "DD-RSH-CAM supercell at one k-point, with the atoms relaxed from where r²SCAN left them after a search in PBEsol, and corrected for its size, with r²SCAN's changes of energy in a larger supercell of 168 atoms", "program": "VASP 6.6.1, with our DFT code for the band gap and the permittivities, and pydefect 0.10.1 for the correction", "known_error": "This sort of defect wasn't checked systematically, but donors' levels deeper than 0.1 eV were 0.4 eV from measured ones on average, and anion vacancies' 0.2 eV; those tests had no larger supercell and no relaxation in the hybrid. This method failed a later check on impurities of many sorts, though it would have passed without the cases in Ge. It missed 6 of 24 measured levels, and we allowed at most a fifth. With each missed one put at a band edge, it was off by 19% of the gap on average, and a guess of mid-gap by 28%. That leaves out 82 more, which it hadn't settled or hadn't been run for. Of the 17 in hosts other than Ge it missed 3, and was off by 14%, against that guess's 25%."}, "notes": ["Charges from +3 to −3 were calculated, in a supercell of 84 atoms whose images lie 9.6 Å apart. There, at one mean-value k-point, away from Γ, VASP relaxed 40 defect structures with PBEsol, and then, with r²SCAN, the best at each charge that the defect held. A relaxation stops, often at its first step in the second functional, once it is predicted to gain under 4 meV more in the first or 8 meV in the second, and that gain is counted. One that runs out of steps may have up to 50 meV left. The size correction (after Kumagai and Oba) uses a static permittivity of 7.6 to 7.8 by axis.", "The search stops at a charge of +3, though the defect has more electrons to lose. So a level may be missing where the Fermi level is low.", "Each charge's spin was chosen at a k-point that splits degenerate levels, and in PBEsol unless another came close there, so a higher one may be the true one. Only its likeliest places were calculated, so a lower one may have been missed. Only the nearest neighbours are listed, so longer bonds may be left out.", "The remaining notes are on the crystal's structure and ground state.", "The gap in r²SCAN is typically 20 to 30% too narrow, by our tests."], "caution": "Some of these results are doubtful; see the notes after them.", "values": {"host_band_gap_eV": 7.29, "stable_charges": [3, 2, 1, 0, -1, -2, -3], "further_charges_may_be_stable": true, "transition_levels": [{"charges": "+3/+2", "above_valence_band_eV": 1.15, "below_conduction_band_eV": 6.15}, {"charges": "+2/+1", "above_valence_band_eV": 2.67, "below_conduction_band_eV": 4.62}, {"charges": "+1/0", "above_valence_band_eV": 3.31, "below_conduction_band_eV": 3.99}, {"charges": "0/-1", "above_valence_band_eV": 4.16, "below_conduction_band_eV": 3.13}, {"charges": "-1/-2", "above_valence_band_eV": 5.69, "below_conduction_band_eV": 1.61}, {"charges": "-2/-3", "above_valence_band_eV": 5.85, "below_conduction_band_eV": 1.45}], "capture_of_a_carrier": {"charge_before": 1, "captures": "electron", "zero_phonon_line_eV": 3.99, "relaxation_energy_eV": 1.56, "mean_phonon_energy_meV": 64, "huang_rhys_factor": 24.5, "classical_barrier_to_nonradiative_capture_eV": 0.94, "emission_peak_if_radiative_eV": 2.43, "emission_width_at_300_K_eV": 0.81}}, "structure": {"cell": {"a": 7.752, "c": 5.62}, "sites": [["Si", "6c", 0.082, 0.5125, 0], ["Si", "6c", 0.0863, 0.8329, 0.2921], ["N", "2a", 0, 0, 0.2927], ["N", "2b", "1/3", "2/3", 0.9444], ["N", "6c", 0.0034, 0.6852, 0.0386], ["N", "6c", 0.0455, 0.3902, 0.2727]], "relaxed_in": "r²SCAN", "starting_structure": "a calculated one from the Materials Project"}, "ground_state": {"method": "r²SCAN", "program": "our DFT code", "energy_above_hull_meV_per_atom": 0, "magnetic_order": "none"}, "notes_on_the_results": {"notes": ["VASP then relaxed the perfect cell and seven of the defect's structures in DD-RSH-CAM, on the same lattice. The perfect cell's atoms moved by up to 0.02 Å, which gained 0.03 eV, and the defect's structures were given the same moves beforehand. The valence-band top is the perfect cell's highest level, moved by r²SCAN's step from its k-point to the true top. The gap of 7.29 eV is DD-RSH-CAM's by our DFT code on r²SCAN's structure, plus the 0.02 eV by which relaxing widened it at the cell's k-point. DD-RSH-CAM's share of exact exchange falls from 100% at short range to 25% at long range, which is the inverse of the crystal's electronic permittivity, and is half way between at 0.3 Å.", "With r²SCAN, VASP also relaxed the states that are stable or nearly so in a larger supercell, of 168 atoms whose images lie 13.4 Å apart, and corrected them likewise. That changed their energies by +0.03 eV at +3, 0.00 eV at +2, −0.02 eV at +1, 0.00 eV at 0, +0.05 eV at −1, +0.06 eV at −2 and +0.08 eV at −3. DD-RSH-CAM wasn't run in that cell, and its energies at those charges are given the same changes.", "As the Fermi level rises through the gap, the defect's charge goes from +3 to +2, then +1, then 0, then −1, then −2, then −3. (+3/+2) lies 1.15 eV above the valence-band top and 6.15 eV below the conduction-band bottom. (+2/+1) lies 2.67 eV above the valence-band top and 4.62 eV below the conduction-band bottom. (+1/0) lies 3.31 eV above the valence-band top and 3.99 eV below the conduction-band bottom. (0/−1) lies 4.16 eV above the valence-band top and 3.13 eV below the conduction-band bottom. (−1/−2) lies 5.69 eV above the valence-band top and 1.61 eV below the conduction-band bottom. (−2/−3) lies 5.85 eV above the valence-band top and 1.45 eV below the conduction-band bottom.", "Counting from the valence-band top, the study from r²SCAN's energies, in HSE06's gap of 6.1 eV, has (+3/+2) at 0.81 eV; (+2/+1) at 2.13 eV; (+1/0) at 2.74 eV; (0/−1) at 3.53 eV; (−1/−2) at 4.95 eV; (−2/−3) at 5.23 eV. That puts (+3/+2) 5.32 eV, (+2/+1) 4.01 eV, (+1/0) 3.40 eV, (0/−1) 2.60 eV, (−1/−2) 1.18 eV and (−2/−3) 0.90 eV below HSE06's conduction-band bottom.", "At a charge of −3, it has 3 Si at 2.28 to 2.48 Å and 3 N at 2.69 to 2.77 Å, and one N atom has moved 0.7 Å away from it. At a charge of −2, with one unpaired electron and 60% of the atoms' spin on one As, it has 3 Si at 2.54 Å and 10 N at 2.54 to 3.09 Å. At a charge of −1, it has 1 N at 2.00 Å. At a charge of 0, with one unpaired electron and 68% of the atoms' spin on one As, it has 1 N at 1.98 Å. At a charge of +1, it has 2 N at 1.97 to 2.21 Å.", "The defect's own relaxation in DD-RSH-CAM gained 0.07 eV at +3, 0.05 eV at +2, 0.03 eV at +1, 0.02 eV at 0, 0.02 eV at −1, 0.02 eV at −2 and 0.02 eV at −3.", "At a charge of +1 the defect can capture an electron from the conduction-band bottom, which frees 3.99 eV. The atoms then move, by 2.8 amu^½ Å in mass-weighted distance, and give 1.56 eV to phonons, so the emission peaks at 2.43 eV. Of that relaxation, 0.23 eV is the correction for the cell's size, mostly for the ions' polarisation beyond it. The motion and its forces are only those within the cell. By the forces that set off that motion, the phonons' mean energy is 64 meV, and so the Huang–Rhys factor is 24. That makes the band 0.74 eV wide at half its height in the cold, and 0.81 eV at 300 K. The two states' parabolas cross 0.94 eV up, which is the classical barrier to capture without light. Any error in DD-RSH-CAM's gap passes into these energies. Stiff modes rule the phonons' mean energy, so the Huang–Rhys factor is a lower bound. This hybrid's light wasn't checked against measurement.", "The charge −2 is stable by only 0.08 eV, which is within this method's error, so it may not be stable at all.", "Another form of this crystal is 3 meV per atom lower, so this one may be unstable to a distortion that this supercell can't hold.", "The functionals r²SCAN, HSE06 and DD-RSH-CAM agree that this defect can turn positive (a donor level) or negative (an acceptor level), and that it is stable at a charge of +3, +2, +1, 0, −1, −2 and −3. A level counts here however deep it is, and needn't dope the crystal. Further charges may be stable in each. Of the levels that can be compared, (+3/+2) differs most: r²SCAN, HSE06 and DD-RSH-CAM put it 13%, 11% and 16% of the way up their gaps, and differ by 5% of the gap. These results aren't independent: each hybrid starts from r²SCAN's structures and spins and tries no other charge, and r²SCAN takes HSE06's band edges.", "Across a series of dopants between the atoms in this crystal, r²SCAN, HSE06 and DD-RSH-CAM agree on the trend of the levels that all three give as values. Among 6 dopants, 23 pairs of those levels have the same charges and lie at least 5% of the gap apart in some functional, and all three put 23 of these pairs in the same order. That leaves out any level that one of them doesn't settle, on which they may agree less. On whether a dopant can turn positive, negative, both or neither anywhere in the gap, they agree for 6 of the 6 whose stable charges all three give."]}, "run_times": {"this_property": ["Our DFT code, r²SCAN DFPT permittivity and Born charges with their ground state (28 atoms, 36 k-points, further k-points of its own for the field's response): 18 s on 16 vCPUs (AMD EPYC).", "Our DFT code, RPA@r²SCAN dielectric matrix at one q-point with its ground state (28 atoms, 2 k-points, 1,220 empty bands, 150 eV screening cutoff): 26 s on 16 vCPUs (AMD EPYC).", "Our DFT code, DD-RSH-CAM single point (28 atoms, 24 k-points): 44 s on 16 vCPUs (AMD EPYC).", "Our DFT code, DD-RSH-CAM's screened stand-in single point with band energies (28 atoms, 24 k-points, bands at 1 k-point): 56 s on 16 vCPUs (AMD EPYC).", "Our DFT code, r²SCAN single point (28 atoms, 36 k-points): 8 s on 4 vCPUs (AMD EPYC).", "Our DFT code, HSE06 single point with band energies (28 atoms, 24 k-points, bands at 1 k-point): 51 s on 16 vCPUs (AMD EPYC).", "Our DFT code, r²SCAN single point with band energies (28 atoms, 80 k-points, bands at 4 k-points): 10 s on 4 vCPUs (AMD EPYC).", "Our DFT code, r²SCAN DFPT Γ-point phonons, permittivity and Born charges with their ground state (28 atoms, 36 k-points, further k-points of its own for the field's response): 52 s on 16 vCPUs (AMD EPYC).", "pydefect, finite-size charge corrections, 57 runs: 2 to 5 s each on 4 vCPUs, summing to 2.3 min.", "Its runs, timed or not, include those on the perfect crystal, and the semilocal search for the defect's structures."]}}